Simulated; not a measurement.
{"formula": "KBCF6", "space_group": "P2_1/c", "property": "Bader charges", "method": {"name": "r²SCAN, with Bader's analysis of the density", "program": "our DFT code", "known_error": "In our tests on over 100 crystals, our DFT code's and VASP's mean charges of an element differed by 0.01 e in the median, and by about 0.3 e at most, in perchlorates, where our DFT code's match a calculation with all the electrons."}, "notes": ["Sites are numbered by element in the order of the structure's list, and are given only where an element's atoms differ by 0.05 e or more.", "A Bader charge is not an oxidation state: in a salt it's usually smaller, and in an alloy it also counts how the atoms share the space.", "Our own script averages the atoms' charges, and gives any maximum of the density on a bond between two like atoms of a non-metal or metalloid to those atoms.", "The remaining notes are on the crystal's structure and ground state.", "The gap of a halide in r²SCAN is typically 25 to 35% too narrow, by our tests."], "values": {"mean_charges_e": {"K": 0.93, "B": 2.42, "C": 1.27, "F": -0.77}, "charges_of_unlike_sites_e": {"F1": -0.86, "F2": -0.69, "F3": -0.85, "F4": -0.68, "F5": -0.69, "F6": -0.86}, "mean_basin_volumes_Å3": {"K": 19.5, "B": 1.2, "C": 5.0, "F": 15.4}}, "structure": {"cell": {"a": 4.776, "b": 16.272, "c": 6.283, "beta": 102.85}, "sites": [["K", "4e", 0.1891, 0.1547, 0.226], ["B", "4e", 0.2769, 0.6618, 0.8431], ["C", "4e", 0.3844, 0.5814, 0.7266], ["F", "4e", 0.0298, 0.6946, 0.7057], ["F", "4e", 0.1983, 0.5168, 0.7066], ["F", "4e", 0.2206, 0.6379, 0.0441], ["F", "4e", 0.3581, 0.0522, 0.6653], ["F", "4e", 0.4118, 0.5969, 0.517], ["F", "4e", 0.5029, 0.2209, 0.6169]], "relaxed_in": "r²SCAN", "starting_structure": "a measured one from the Crystallography Open Database"}, "ground_state": {"method": "r²SCAN", "program": "our DFT code", "energy_above_hull_meV_per_atom": 219, "magnetic_order": "none"}, "run_times": {"this_property": ["Our DFT code, r²SCAN single point with Bader charges (36 atoms, 96 k-points): 25 s on 16 vCPUs (AMD EPYC)."]}}